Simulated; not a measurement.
{"property": "core-level binding energies and their shifts (XPS)", "surface": "hydroxylated α-Al₂O₃(0001), with 15.3 bridging OH per nm²", "species": "ClF3 (chlorine trifluoride), adsorbed whole. Its Cl is near enough to the surface's O for a long or partial bond. It accepts 3 hydrogen bonds.", "structure_from": "r²SCAN+rVV10 in our DFT code relaxed it, after a search with a learned potential. It's the lowest structure found in which the adsorbate stays whole, and its reactions, which may lead lower, weren't searched for. In that functional it lies at -1.21 eV from the clean slab and the free adsorbate.", "series": ["Core levels after adsorption of fluorinating gases on hydroxylated α-Al₂O₃(0001), with 15.3 bridging OH per nm², changing the gas", "Core levels after adsorption of the compounds MF3 on hydroxylated α-Al₂O₃(0001), with 15.3 bridging OH per nm², changing the central atom M", "Core levels after adsorption of ClF3 on hydroxylated crystalline oxides, changing the oxide", "Core levels after adsorption of ClF3 on the metals, nitrides and oxides that meet in selective deposition, changing the surface", "Core levels after adsorption of ClF3 on α-Al₂O₃(0001), changing how the surface is ended"], "slab": "The slab was cut from the bulk crystal, with 4 Al–O₃–Al layers, of which the lowest is held. Each outer Al was replaced by three H. Its back is bare and relaxed. Here its cell has 49 Al, 84 O, 21 H, Cl and 3 F in all, on 1.37 nm², which makes 0.73 of the added species per nm².", "definition": "A binding energy is the energy that takes one electron out of that atom's core shell, with the other electrons relaxed and the nuclei held, as in the main line of an X-ray photoelectron spectrum (XPS). It counts from the clean face's vacuum level, with the substrate's own lines held where they are on the clean face, as spectra are aligned in practice. A measured spectrum counts from the sample's Fermi level, and so lies several eV lower, so it's the distances between the lines here, the substrate's included, that compare with one. A shift is this line less the other, so that a positive one is a higher binding energy. Its initial-state part is the change in the depth of the shell's Kohn–Sham level without a hole, and its final-state part is the rest, which is negative where the hole is better screened. Satellites, multiplets and vibrations are left out.", "method": "Plane-wave PAW DFT in VASP 6.6.1, in r²SCAN, HSE06 and PBEsol, all on that one structure, with a cutoff of 450 eV, real-space projectors, Gaussian smearing of 0.05 eV, the Γ point, and the Coulomb kernel cut off across the vacuum. The PAW files are Al_GW, O, H, Cl_GW and F. Each energy is the difference of two self-consistent total energies, with and without the hole (ΔSCF). The hole is spherical and has no spin, and the rest of the core is frozen. The runs have no spin. The electron leaves the slab. Our own classical correction turns the thin slab, with a hole in every cell, into a thick solid with one hole. It treats the hole as a charge in a layered dielectric (after Komsa and Pasquarello, Phys. Rev. Lett. 110, 095505, 2013), whose permittivity is the slab's own answer to a field in r²SCAN. With a hole the bands' fillings are held, with few or no empty bands, so VASP's warnings of too few bands and of their order are expected. The energy is minimised until a step gains under 3 meV, or for at most 16 steps (twice, if those still gain over 30), in PBEsol from the ground state's orbitals, and then in each other functional from the last one's. That aims at the state which grows out of the ground state, though where the hole pulls an empty level down, electrons can drift into it. Charges are Bader's, from critic2, and count the hole's own. They're only a rough guide to a shift, since a hole makes its atom's basin swell, and the border between two atoms of one element moves easily. So a species' gain of Bader electrons overstates what the hole draws from the slab, most of all where its atom is bonded to the surface. A bond here is a distance within about 0.4 Å of the sum of two covalent radii.", "scale": "The calculation gives only differences, so each functional is made to match one measured line of each element, which no shift depends on: Cl 2p3/2 at 207.39 eV in HCl gas (as given by Beach, 1985); F 1s at 694.31 eV in HF gas (as given by Beach, 1985); Al 2p3/2 at 72.7 eV from the Fermi level in aluminium (as given by Preobrajenski et al., 2021), with HSE06 made to match r²SCAN on AlCl3 gas instead; O 1s at 539.9 eV in H2O gas (as given by Ozaki et al., 2016). ", "known_errors": "Our lab check was on OH, water and small molecules on oxides, half of them on TiO₂. r²SCAN missed 14 measured shifts between two lines of one element in one sample by 0.30 eV on average, or 11% of their mean size (HSE06 by 0.31 eV and PBEsol by 0.29 eV), and by 1.1 at most, and had the right sign in 14 of the 14 of 0.2 eV or more. It missed 4 distances between lines of unlike elements by 0.34 eV on average, or 0.16% (HSE06 by 0.26 eV and PBEsol by 0.53 eV), and by 0.5 at most. That met our own marks. It had no case like this one, with such a species on this sort of substrate, so these values' errors may be larger. The scale of Al is set in a metallic crystal, and carries over to other materials less well. On such scales r²SCAN's binding energies of gases were off from measurements by -0.1 to +0.1 eV for Sn, -1.2 to -0.3 eV for Ti, -1.1 to -0.3 eV for Cr, +0.3 to +0.4 eV for Fe and +0.2 to +0.9 eV for Co (at most 0.3%), and no other element was tested. A distance between such a line and another element's has that error too, and shifts between like compounds should be surer. On the molecules by which we chose the PAW files, r²SCAN's shifts differed on average from those of all-electron PySCF, whose whole core relaxes, by 0.09 eV for Cl (3%; 7 molecules; 0.03 eV in the final-state part alone), 0.03 eV for F (3%; 8 molecules; 0.01 eV in the final-state part alone), 0.15 eV for Al (6%; 6 molecules; 0.09 eV in the final-state part alone) and 0.03 eV for O (2%; 8 molecules; 0.05 eV in the final-state part alone). In tests on a few insulators and semiconductors, a line moved by 0.03 eV on average and 0.16 at most with the holes twice as far apart, at the same coverage (21 holes, in PBEsol); by 0.03 eV on average and 0.10 at most with a thicker slab (9 holes, in PBEsol); by 0.01 eV on average and 0.08 at most with a finer k-mesh (15 holes, in PBEsol); by 0.03 eV on average and 0.13 at most with a cutoff of 600 eV and exact projectors (9 holes, in r²SCAN). Between our thin slabs of one compound, the distance of the substrate's own lines from each other varies by up to about 0.4 eV (0.7 in SrTiO₃). No shift of a surface species from a free molecule was checked against measurements, and such a one also has the error of the face's vacuum level. The lines are for this coverage, and include the field of the species in the other cells. In three PBEsol tests outside metals, a quarter of the coverage moved a line by 0.14 to 0.37 eV, or 14 to 27% of the species' change to the vacuum level. A line also depends on its structure: bonds 0.02 Å shorter moved one molecule's Hf 4f by 0.22 eV.", "substrate": {"about": "Its own lines are of a hole on one atom near the clean slab's middle, which is only 4 Å under its outermost atoms, moved by their initial-state shifts to the mean of that element's atoms there.", "binding_energy_eV": {"Al 2p3/2": {"r²SCAN": 77.52, "HSE06": 77.42, "PBEsol": 77.28}, "O 1s": {"r²SCAN": 534.24, "HSE06": 534.16, "PBEsol": 534.34}}, "standard_deviation_of_those_atoms'_levels_in_r²SCAN_eV": {"Al": 0.13, "O": 0.04}, "electronic_permittivity_in_the_slab's_middle_in_r²SCAN": 3.2, "change_of_the_vacuum_level_from_the_clean_face's_in_r²SCAN_eV": 0.8}, "lines": [{"line": "Cl 2p3/2", "atom": "Cl1", "which_is": "Cl in ClF3 (which has no bond to the surface), bonded to 3 F", "atoms_like_it_with_itself": 1, "bond_lengths_ang": {"F": [1.69, 1.78, 1.81]}, "height_over_the_clean_face's_outermost_heavy_atom_ang": 2.2, "binding_energy_eV": {"r²SCAN": null, "HSE06": null, "PBEsol": null}}, {"line": "F 1s", "atom": "F2", "which_is": "F in ClF3 (which has no bond to the surface), bonded to Cl", "atoms_like_it_with_itself": 2, "bond_lengths_ang": {"Cl": [1.81]}, "hydrogen_bonds": ["accepted from O, 1.86 Å from the H", "accepted from O, 1.84 Å from the H"], "height_over_the_clean_face's_outermost_heavy_atom_ang": 2.3, "rerun": "So r²SCAN and HSE06 were run again from r²SCAN's own ground state, which stops sooner, with less of that transfer, and those are the values here. Where a transfer is real, the first value may be the better one. PBEsol's correction for the images takes the new dipole too. At first r²SCAN gave 689.15 eV.", "doubt": "Its energy was slow to settle, probably as electrons drifted into a level that the hole pulls down. So every functional's value may include some or all of that transfer, and a measured line may be split, or lie higher. ", "binding_energy_eV": {"r²SCAN": 689.36, "HSE06": 689.31, "PBEsol": 689.38}, "shifts": [{"from": "free ClF3's F bonded to Cl (the mean of 2 such atoms, at 692.35 eV in r²SCAN)", "eV": {"r²SCAN": -2.99, "HSE06": -2.92, "PBEsol": -3.06}, "initial-state_part_in_r²SCAN_eV": -1.28, "final-state_part_in_r²SCAN_eV": -1.71}], "in_r²SCAN": {"bader_charge_without_and_with_the_hole_e": [-0.53, 0.04], "species'_gain_of_bader_electrons_with_the_hole": 0.27, "range_of_the_like_atoms'_initial-state_shifts_from_this_one_eV": [0.0, 0.11], "correction_for_the_hole's_images_already_included_eV": 2.4}}, {"line": "F 1s", "atom": "F3", "which_is": "F in ClF3 (which has no bond to the surface), bonded to Cl", "atoms_like_it_with_itself": 1, "bond_lengths_ang": {"Cl": [1.69]}, "height_over_the_clean_face's_outermost_heavy_atom_ang": 3.9, "rerun": "So r²SCAN and HSE06 were run again from r²SCAN's own ground state, which stops sooner, with less of that transfer, and those are the values here. Where a transfer is real, the first value may be the better one. PBEsol's correction for the images takes the new dipole too. At first r²SCAN gave 689.25 eV.", "doubt": "Its energy was slow to settle, probably as electrons drifted into a level that the hole pulls down. So every functional's value may include some or all of that transfer, and a measured line may be split, or lie higher. The hole draws much of an electron from the slab, although its species has no bond to the surface. That state may be weak in a spectrum, whose main line would then lie higher.", "binding_energy_eV": {"r²SCAN": 689.59, "HSE06": 689.74, "PBEsol": 689.46}, "shifts": [{"from": "free ClF3's F bonded to Cl (the one at 694.77 eV in r²SCAN, 1.61 Å from its heavy neighbour)", "eV": {"r²SCAN": -5.18, "HSE06": -5.13, "PBEsol": -5.18}, "initial-state_part_in_r²SCAN_eV": -2.59, "final-state_part_in_r²SCAN_eV": -2.59}], "in_r²SCAN": {"bader_charge_without_and_with_the_hole_e": [-0.41, 0.1], "species'_gain_of_bader_electrons_with_the_hole": 0.59, "correction_for_the_hole's_images_already_included_eV": 2.34}}], "agreement_of_the_functionals": {"shifts_whose_sign_they_agree_on": 2, "shifts_whose_sign_they_disagree_on": 0, "their_mean_span": "0.09 eV, or 2% of the shifts' mean size"}, "structure": {"about": "In Å, with z along the outward normal. The atoms with lines are numbered, and the rest of the species and the slab's nearest atoms follow.", "cell_ang": [[12.576, 0.0, 0.0], [-6.288, 10.891, 0.0], [0.0, 0.0, 21.0]], "atoms": ["Cl1 0.00 0.00 0.00", "F2 -1.67 0.71 0.06", "F3 -0.04 -0.03 1.69", "F 1.65 -0.67 0.09", "H -2.50 -0.06 -1.40", "H -1.61 1.88 -1.39", "H 2.03 -1.72 -1.41", "O 0.02 0.08 -2.17", "H 3.01 0.27 -1.39", "H 0.77 0.71 -2.26", "O 1.88 -1.95 -2.33", "O -1.71 2.08 -2.32", "O -2.61 -0.36 -2.31", "O 2.77 0.53 -2.29", "H -0.37 -2.89 -1.43", "H 1.12 3.00 -1.39", "O -0.78 -2.57 -2.24", "H -3.82 2.25 -2.24", "Al 0.35 -1.49 -3.17", "Al -1.49 0.62 -3.50"]}, "run_times": ["the ground state of a slab in VASP, in PBEsol and then r²SCAN and then HSE06, with its answer to a field (158 atoms): 1,136 s on 16 vCPUs (AMD EPYC).", "a core hole of a slab in VASP, in PBEsol and then r²SCAN and then HSE06, 3 runs (158 atoms): 1,463 to 1,804 s each on 16 vCPUs (AMD EPYC, Intel Xeon).", "a core hole of a slab in VASP, in r²SCAN and then HSE06, 2 runs (158 atoms): 1,495 to 1,750 s each on 16 vCPUs (AMD EPYC)."]}